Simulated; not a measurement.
{"step": "CHC* → CH* + C*", "face": "γ-TiAl(110)", "about": "Part of a network of reactions for the thermal atomic layer deposition of TiAl on itself. The slab was cut from the crystal at rev-vdW-DF2's lattice (a = 2.808, c = 4.064 Å), and is 8.4 Å thick, with its lowest 57% of atoms held and Al outermost. Its indices are those of the usual four-atom cell, whose a is √2 times that one. In rev-vdW-DF2 it had the lowest surface energy, by only 1 to 3%, of 8 endings of 5 low-index faces that aren't polar, each in its smallest cell, at chemical potentials midway between those of the film's equilibria with its two neighbouring solids. In rev-vdW-DF2's tests of this slab with Cl, CO and an adatom, a finer k-mesh than the energies' moved an energy of adsorption by up to 0.02 eV (1.3%), a wider cell (where the site was the same) by 0.02 eV (1.4%), and more held layers by 0.09 eV (6.0%), where the percentages are of those energies' mean size. The film is taken to be this form of the crystal, though it may grow in another, or be amorphous. The clean slab has no moment in rev-vdW-DF2, but r²SCAN+rVV10 has a magnetic state that is 5 meV an atom lower, which isn't used.", "method": "Plane-wave PAW DFT in our DFT code. rev-vdW-DF2 made the structures and vibrations, from starts that learned potentials proposed, and r²SCAN+rVV10, optB88-vdW and RPBE are single points on those structures. optB88-vdW is close kin to rev-vdW-DF2, so their agreement shows little, and RPBE has no dispersion, so it binds large fragments too weakly. A star marks what is adsorbed. Each fragment is alone in its cell on a clean face, where a film that grows is crowded and rough. Energies are electronic, with no zero-point energy unless they say so. The slab is Al48Ti36, with its lowest 48 atoms held, in a cell of 1.37 nm² by 22.5 Å, with a dipole correction. Its k-mesh is 2×2 shifted for structures and 3×3 for energies, which are extrapolated from a Gaussian smearing of 0.2 eV. Each energy had a search for lower electronic states. rev-vdW-DF2's also tested for a magnet, and the other methods have spin only where it found one. Wavenumbers are with the slab held still, so by the reduced mass the stretch of a bond to one of its atoms is too low, by up to about half where that atom is much the lighter. Reactants and products are each at their lowest found, and apart, from runs that aren't among those timed here. Atoms count as bonded within 1.22 times the sum of their covalent radii plus 0.1 Å, and hollows of different stacking aren't told apart.", "search": "The learned potential PET-MAD began 18 scans and 40 guesses with the bonds half made, and refined the lowest, which it also tried at 24 other places. Another learned potential climbed from 32 copies of the lowest tops. DFT tried 2 of the lowest paths, and a lower one may exist. Moves between sites and conformers are taken to be faster than the step. One calculator jumped between all these structures, which is the likely cause of any warning on its trajectory's energy.", "known_errors": ["Against 15 barriers of small molecules on Ru, Rh, Ir and NiAl, derived from measurements (three are those of functionals that match molecular beams, one of them RPBE), the mean absolute error was 0.41 eV (46% of the mean size) in rev-vdW-DF2, 0.50 (55%) in r²SCAN+rVV10, 0.35 (39%) in optB88-vdW and 0.16 (18%) in RPBE. On average rev-vdW-DF2 put the 7 from the gas 0.56 eV (77%) too low, the 5 splittings on the surface 0.29 eV (31%) too low and the 3 recombinations 0.28 eV (22%) too high. In rev-vdW-DF2, 29 differences between them of over 0.2 eV (0.87 on average) were 58% off, and 86% had the right sign. So rev-vdW-DF2 missed our pass mark (0.2 eV and 25%, with differences under 50% off and 85% right in sign). RPBE met it. Trends between faces are barely tested. No measured case had a halogen, a precursor or a large ligand, or was on Mo or a silicide.", "A random 162 steps were searched again on PET-MAD alone, about three times as hard and from another seed. In rev-vdW-DF2 its top was over 0.1 eV lower (about 14% of a typical barrier) in 24, and that much higher in 11. Only 10 of the lower ones were converged saddles that lead to the products, and those were at most 0.5 eV lower.", "As a test of the program alone, VASP made r²SCAN+rVV10 single points on the same structures for 1099 steps of smaller fragments without spin. Its barriers differed from our DFT code's by a mean 0.004 eV (0.6% of their mean size), and by at most 0.03."], "outcome": "The top is a saddle that was converged on DFT's forces, with a negative curvature along its mode. DFT relaxations from its two sides gave the structures before and after it. Those could stop at 0.05 eV/Å, so either may be a shelf and no true minimum.", "top_above_the_reactants_eV": {"rev-vdW-DF2": 0.9, "r²SCAN+rVV10": 0.98, "optB88-vdW": 0.86, "RPBE": 0.95, "range": "0.12 eV, 13% of their mean size (0.12 eV without RPBE)"}, "reaction_energy_eV": {"rev-vdW-DF2": -0.14, "r²SCAN+rVV10": -0.23, "optB88-vdW": -0.2, "RPBE": -0.04, "range": "0.19 eV, 125% of their mean size (0.09 eV without RPBE)", "signs": "agree"}, "rates": {"about": "By transition-state theory, at kT/h over the highest in free energy of the top and the two sides, with no tunnelling, diffusion or count of equivalent paths. Where two fragments meet, a constant is per site, and is to be multiplied by both coverages. The adsorbate's atoms vibrate harmonically on a rigid slab, with imaginary modes and those under 50 cm⁻¹ raised to that, which understates the entropy of what is loosely bound.", "°C": [200, 300, 400], "forward": {"rev-vdW-DF2_zero_point_change_to_the_top_eV": -0.07, "rev-vdW-DF2_prefactor_over_the_top_at_300_°C_per_s": "1.0e+13", "log10_rate_constant_per_s": {"rev-vdW-DF2": [4.2, 5.8, 6.9], "r²SCAN+rVV10": [3.3, 5.0, 6.3], "optB88-vdW": [4.6, 6.1, 7.2], "RPBE": [3.6, 5.3, 6.5], "range": [1.3, 1.1, 0.9], "range_without_RPBE": [1.3, 1.1, 0.9]}}, "backward": {"rev-vdW-DF2_zero_point_change_to_the_top_eV": -0.02, "rev-vdW-DF2_prefactor_over_the_top_at_300_°C_per_s": "6.7e+12", "log10_rate_constant_per_s": {"rev-vdW-DF2": [2.0, 3.9, 5.2], "r²SCAN+rVV10": [0.0, 2.3, 3.9], "optB88-vdW": [1.8, 3.7, 5.1], "RPBE": [2.4, 4.2, 5.5], "range": [2.4, 1.9, 1.6], "range_without_RPBE": [2.0, 1.6, 1.3]}}}, "in_rev-vdW-DF2": {"apart": {"CHC*": "C to 2 Al and 2 Ti; C to 2 Al and 1 Ti", "CH*": "C to 2 Al and 2 Ti", "C*": "C to 2 Al and 2 Ti"}, "along_the_path": {"before": {"eV_against_the_top_on_the_structures_mesh": -0.89, "parting_C1–C2_Å": 1.44, "bonded": "C to 2 Al and 2 Ti; C to 2 Al and 1 Ti"}, "top": {"eV_against_the_top_on_the_structures_mesh": 0.0, "parting_C1–C2_Å": 2.08, "bonded": "C to 2 Al and 2 Ti (×2)"}, "after": {"eV_against_the_top_on_the_structures_mesh": -0.92, "parting_C1–C2_Å": 3.18, "bonded": "C to 2 Al and 2 Ti (×2)"}}, "at_the_top": {"bonds_to_the_slab_Å": {"C1–Ti(s)": [2.0, 2.27], "C1–Al(s)": [2.06, 2.06], "C2–Al(s)": [2.12, 2.12], "C2–Ti(s)": [2.23, 2.28]}, "own_bonds_Å": {"C2–H3": 1.1}, "bader_charge_e": -3.33, "bader_charges_e": {"C1": -1.87, "C2": -1.52, "H3": 0.06}, "work_function_eV": {"clean": 4.29, "with_it": 4.19}, "d_band_centre_of_the_bonded_atoms_when_clean_eV": 1.13, "largest_move_of_a_slab_atom_Å": 0.25, "wavenumbers_cm-1": "423i 287 455 455 484 513 691 818 2984", "structure_Å": "C1 0.00 0.00 0.17; C2 0.00 -2.07 0.37; H3 0.00 -1.94 1.47; Ti(s) 0.00 -0.97 -1.57; Ti(s) 0.00 1.76 -1.27; Al(s) 2.02 0.39 0.15; Al(s) -2.02 0.40 0.14; Ti(s) 0.00 -3.68 -1.23; Al(s) 2.08 -2.40 0.08; Al(s) -2.08 -2.39 0.08"}}, "run_times": ["a search for a fragment's poses with the learned potential PET-MAD (87 atoms): 148 s on 16 vCPUs (AMD EPYC).", "a search for a step's saddles with the learned potential PET-MAD (87 atoms): 433 s on 16 vCPUs (AMD EPYC).", "rev-vdW-DF2 search for a saddle and its ends in our DFT code, with the learned potential PET-MAD choosing the steps (87 atoms): 513 s on 16 vCPUs (AMD EPYC).", "rev-vdW-DF2 relaxation of a slab in our DFT code (84 atoms): 24 s on 16 vCPUs (AMD EPYC).", "rev-vdW-DF2 single point on a slab in our DFT code, with a search for lower electronic states, 3 runs (84 to 87 atoms): 16 to 269 s each on 16 vCPUs (AMD EPYC).", "r²SCAN+rVV10 single point on a slab in our DFT code, with a search for lower electronic states, 2 runs (84 to 87 atoms): 80 to 107 s each on 16 vCPUs (AMD EPYC).", "optB88-vdW single point on a slab in our DFT code, with a search for lower electronic states, 2 runs (84 to 87 atoms): 35 to 69 s each on 16 vCPUs (AMD EPYC).", "RPBE single point on a slab in our DFT code, with a search for lower electronic states, 2 runs (84 to 87 atoms): 23 to 29 s each on 16 vCPUs (AMD EPYC).", "searches for saddles and their ends with a learned potential, and not DFT (87 atoms): 20 s on one shared H100.", "rev-vdW-DF2 force constants of an adsorbate by finite differences in our DFT code (87 atoms): 2,278 s on 16 vCPUs (Intel Xeon)."]}